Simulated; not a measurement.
{"formula": "TbFe5P3", "space_group": "Pnma", "property": "orbital make-up of the electronic states", "method": {"name": "r²SCAN, with Löwdin's projections of the states", "program": "our DFT code", "known_error": "In our tests on 61 crystals, our DFT code and VASP agreed within 0.05 eV on a centre and 1 point on a share nine times in ten, but another choice of orbitals often changes a share by 10 to 60% of itself, and typically moves a centre by 0.1 eV, or by 0.3 for an early metal's d and 0.7 for a metal's p."}, "notes": ["Our DFT code projects the states on free atoms' orbitals, made orthogonal by Löwdin's method, and our own script averages over energy, so counts and shares are approximate.", "A shell's centre is the mean energy of the middle 80% of its filled states, over all its element's atoms, and its marks are the means around their 10% and 90% points. Its count includes its share of the bonds, so a formally empty shell has one too.", "Energies are from the Fermi level, and states are counted down to −12 eV, or −17 for Tb 5d and P 3p. A shell may have gaps between its marks, so its centre is a mean and needn't be a level. Weight in a distant band can pull a mark far out, and the centre too.", "Densities of states are of both spins, and are converged to about 5%, except beside narrow peaks and in dips. Those at the Fermi level are averaged over about 0.1 eV, so beside a steep edge they take in its tail.", "The rest of the states lies in shells that aren't named, such as most elements' outer s, or in no orbital, as between the atoms. Most metals' empty p shells aren't projected on, so their neighbours' counts and shares take in part of that weight.", "The d shell of Tb is wide enough to take in part of the neighbours' states, so its weight in the filled states and at the Fermi level can be too high.", "The remaining notes are on the crystal's structure and ground state.", "Tb is calculated as trivalent, with its 4f electrons held in the core, so their moment and levels are left out. Its PAW file is pslibrary's, regenerated with an added f projector that was set by agreement with VASP.", "r²SCAN puts the magnetic metals Cr, Fe and Co too low in energy beside many of their compounds, so one that has been made can seem unstable, most of all where that element is among its competing phases.", "r²SCAN can give a metal moments that are too large, or that the real one lacks, and can choose the wrong order."], "values": {"filled_shells": {"Tb 5d": {"electrons_per_atom": 2.6, "centre_eV": -3.72, "lower_mark_eV": null, "upper_mark_eV": -0.8}, "Fe 3d": {"electrons_per_atom": 6.8, "centre_eV": -3.03, "lower_mark_eV": -5.4, "upper_mark_eV": -0.9}, "P 3p": {"electrons_per_atom": 3.9, "centre_eV": -5.11, "lower_mark_eV": -7.1, "upper_mark_eV": -1.9}}, "states_at_the_fermi_level_per_eV_per_atom": 0.46, "mean_states_per_eV_per_atom_in_ranges_from_the_fermi_level": {"−1.5 to 0 eV": 0.57, "−0.3 to 0 eV": 0.44, "0 to 0.3 eV": 0.51, "0 to 1.5 eV": 0.83}, "shares_at_the_fermi_level_percent": {"Fe 3d": 76, "P 3p": 11, "Tb 5d": 7, "the rest": 7}, "states_at_the_fermi_level_per_eV_per_atom_of_its_element": {"Tb 5d": 0.29, "Fe 3d": 0.63, "P 3p": 0.15}}, "structure": {"cell": {"a": 12.294, "b": 3.631, "c": 10.752}, "sites": [["Tb", "4c", 0.2078, 0.25, 0.0874], ["Fe", "4c", 0.1829, 0.25, 0.7897], ["Fe", "4c", 0.1899, 0.25, 0.3805], ["Fe", "4c", 0.4353, 0.25, 0.9636], ["Fe", "4c", 0.4764, 0.25, 0.2201], ["Fe", "4c", 0.4966, 0.25, 0.5895], ["P", "4c", 0.1155, 0.25, 0.5879], ["P", "4c", 0.3786, 0.25, 0.7632], ["P", "4c", 0.3799, 0.25, 0.4115]], "relaxed_in": "r²SCAN", "starting_structure": "a calculated one from the Materials Project"}, "ground_state": {"method": "r²SCAN", "program": "our DFT code", "energy_above_hull_meV_per_atom": 16, "magnetic_order_without_4f_moments": "antiferromagnetic"}, "notes_on_the_results": {"notes": ["Part of Tb 5d lies far down, among the s bands, which pull its lower mark down to −10.0 eV, so that isn't given as a value.", "Within 1.5 eV of the Fermi level the density of states, per eV and atom and averaged over about 0.1 eV, is highest (1.03) at +0.70 eV. Within 1.5 eV of the Fermi level it is lowest (0.40) at −0.35 eV."]}, "run_times": {"this_property": ["Our DFT code, r²SCAN single point with density of states (36 atoms, 120 k-points, 648-point k-mesh for the density of states, spin-polarised): 18 min on 16 vCPUs (Intel Xeon)."]}}